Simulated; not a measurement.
{"formula": "Dy3SnC", "space_group": "Pm-3m", "property": "orbital make-up of the electronic states", "method": {"name": "r²SCAN, with Löwdin's projections of the states", "program": "our DFT code", "known_error": "In our tests on 61 crystals, our DFT code and VASP agreed within 0.05 eV on a centre and 1 point on a share nine times in ten, but another choice of orbitals often changes a share by 10 to 60% of itself, and typically moves a centre by 0.1 eV, or by 0.3 for an early metal's d and 0.7 for a metal's p."}, "notes": ["Our DFT code projects the states on free atoms' orbitals, made orthogonal by Löwdin's method, and our own script averages over energy, so counts and shares are approximate.", "A shell's centre is the mean energy of the middle 80% of its filled states, over all its element's atoms, and its marks are the means around their 10% and 90% points. Its count includes its share of the bonds, so a formally empty shell has one too.", "Energies are from the Fermi level, and states are counted down to −17 eV. A shell may have gaps between its marks, so its centre is a mean and needn't be a level. Weight in a distant band can pull a mark far out, and the centre too.", "Densities of states are of both spins, and are converged to about 5%, except beside narrow peaks and in dips. Those at the Fermi level are averaged over about 0.1 eV, so beside a steep edge they take in its tail.", "The rest of the states lies in shells that aren't named, such as most elements' outer s, or in no orbital, as between the atoms. Most metals' empty p shells aren't projected on, so their neighbours' counts and shares take in part of that weight.", "The d shell of Dy is wide enough to take in part of the neighbours' states, so its weight in the filled states and at the Fermi level can be too high.", "These states are calculated without spin–orbit coupling, which would split Sn 5p.", "The remaining notes are on the crystal's structure and ground state.", "Dy is calculated as trivalent, with its 4f electrons held in the core, so their moment and levels are left out. Its PAW file is pslibrary's, regenerated with an added f projector that was set by agreement with VASP.", "The ground state's values with spin–orbit coupling are our DFT code's without it, plus the changes that VASP finds in r²SCAN, since our DFT code can't add it with our PAW files that hold 4f electrons in the core."], "structure": {"cell": {"a": 4.87}, "sites": [["Dy", "3c", 0, 0.5, 0.5], ["Sn", "1a", 0, 0, 0], ["C", "1b", 0.5, 0.5, 0.5]], "relaxed_in": "r²SCAN", "starting_structure": "a calculated one from the Materials Project"}, "values": {"filled_shells": {"Dy 5d": {"electrons_per_atom": 2.0, "centre_eV": null, "lower_mark_eV": null, "upper_mark_eV": -0.5}, "Sn 5s": {"electrons_per_atom": 1.3, "centre_eV": -7.84, "lower_mark_eV": -8.2, "upper_mark_eV": -7.1}, "Sn 5p": {"electrons_per_atom": 3.1, "centre_eV": -2.53, "lower_mark_eV": -3.9, "upper_mark_eV": -1.9}, "C 2p": {"electrons_per_atom": 3.3, "centre_eV": -2.55, "lower_mark_eV": -4.1, "upper_mark_eV": -1.5}}, "states_at_the_fermi_level_per_eV_per_atom": 0.4, "mean_states_per_eV_per_atom_in_ranges_from_the_fermi_level": {"−1.5 to 0 eV": 0.21, "−0.3 to 0 eV": 0.34, "0 to 0.3 eV": 0.46, "0 to 1.5 eV": 0.71}, "shares_at_the_fermi_level_percent": {"Dy 5d": 92, "C 2p": 3, "Sn 5p": 1, "the rest": 4}, "states_at_the_fermi_level_per_eV_per_atom_of_its_element": {"Dy 5d": 0.61, "Sn 5s": 0.003, "Sn 5p": 0.022, "C 2p": 0.056}}, "ground_state": {"method": "r²SCAN", "program": "our DFT code", "energy_above_hull_meV_per_atom": 0, "magnetic_order_without_4f_moments": "none"}, "notes_on_the_results": {"notes": ["Part of Dy 5d lies far down, among the s bands, which pull its lower mark down to −7.4 eV, and can pull its centre too, which comes out at −2.64 eV, so neither is given as a value.", "Within 1.5 eV of the Fermi level the density of states, per eV and atom and averaged over about 0.1 eV, is highest (2.11) at the upper end of that range. Within 1.5 eV of the Fermi level it is lowest (0.088) at −0.85 eV."]}, "run_times": {"this_property": ["Our DFT code, r²SCAN single point with density of states (5 atoms, 7×7×7 k-mesh, 14×14×14 k-mesh for the density of states): 10 s on 4 vCPUs (AMD EPYC)."]}}